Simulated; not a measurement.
{"formula": "Zn2In2S5", "space_group": "P6_3mc", "property": "lattice thermal conductivity", "of": {"temperature_K": 600}, "method": {"name": "the phonons' Boltzmann equation with three-phonon, four-phonon and isotope scattering, and wave-like tunnelling between branches, on forces from r²SCAN+rVV10", "program": "The DFT code, phono3py 4.13 and FourPhonon 1.3, with our own scripts for the force constants", "known_error": "In our test of r²SCAN+rVV10 near 300 K on 14 crystals of layers or chains, and none of molecules, it was typically a factor of 1.4 from the measured value, and mostly too high."}, "notes": ["The crystal is taken as perfectly ordered, and any mixing of its elements on one kind of site, as in a solid solution, would usually lower the conductivity, and greatly if their masses differ widely.", "The conductivity is a mean over directions, for the perfect lattice as it is at 0 K, whether or not that survives to this temperature.", "The force constants were fitted to the forces in 78 randomly displaced supercells, with Born charges found by perturbation theory with r²SCAN.", "The strongest bonds set the cubic forces' share, which says little of a loosely held atom.", "The carriers' medians are weighted by the heat that each mode carries, and that of the free path needn't be the product of the other two. These medians follow whichever modes still carry the heat, so more scattering can raise them.", "Branches are counted from the lowest at each wavevector.", "The phonons' mesh has 363 wavevectors, and a listed mode's share of the heat is that of all its equivalent wavevectors together. The modes nearest Γ also stand for the longer waves that the mesh misses, so their shares, and those of the lowest frequencies, depend on the mesh. The four-phonon rates are sampled at random, so the lifetime and share of a mode that is scattered mostly that way can be far off.", "Tunnelling between branches is in the conductivity, and is left out of the shares of the heat and of the medians.", "An element's sites are numbered in the order in which the structure lists them.", "Wavevectors q are in the reciprocal axes of the conventional cell."], "caution": "Some of these results are doubtful; see the notes after them.", "structure": {"cell": {"a": 3.864, "c": 30.315}, "sites": [["Zn", "2b", "1/3", "2/3", 0], ["Zn", "2b", "1/3", "2/3", 0.2538], ["In", "2a", 0, 0, 0.3763], ["In", "2b", "1/3", "2/3", 0.6433], ["S", "2b", "1/3", "2/3", 0.1096], ["S", "2b", "1/3", "2/3", 0.3273], ["S", "2b", "1/3", "2/3", 0.5207], ["S", "2b", "1/3", "2/3", 0.7255], ["S", "2b", "1/3", "2/3", 0.919]], "relaxed_in": "r²SCAN+rVV10", "starting_structure": "a calculated one from the Materials Project"}, "values": {"conductivity_W_per_m_K": 1.6, "conductivity_by_axis_W_per_m_K": {"a": 2.0, "b": 2.0, "c": null}, "isotopically_pure_conductivity_W_per_m_K": 1.6, "conductivity_in_100_nm_grains_W_per_m_K": 1.3, "frequency_below_which_heat_is_carried_in_100_nm_grains_cm-1": {"50%": 58, "90%": 112}, "percent_of_heat_by_the_lowest_three_branches_in_100_nm_grains": 22, "lattice_thermal_diffusivity_mm2_per_s": 0.88, "isochoric_heat_capacity_MJ_per_m3_K": 1.86, "heat_carriers": {"median_free_path_nm": 13, "median_speed_km_per_s": 2.1, "median_lifetime_ps": 5.9, "percent_of_heat_capacity_that_carries_half_the_heat": 1.1}, "frequency_below_which_heat_is_carried_cm-1": {"50%": 44, "90%": 105}, "percent_of_heat_by_frequency_cm-1": {"0 to 20": 15, "20 to 40": 20, "40 to 60": 25, "60 to 80": 15, "80 to 100": 13, "100 to 120": 5, "120 to 140": 2, "over 140": 4}, "percent_of_heat_by_branch": {"1": 10, "2": 15, "3": 6, "4": 6, "5": 6, "6": 3, "7 to 54": 54}, "modes_that_carry_the_most_heat": [{"branch": 2, "at": "q = (1/11, 0, 1/3)", "equivalent_wavevectors": 12, "frequency_cm-1": 24, "speed_km_per_s": 2.3, "lifetime_ps": 27, "percent_of_heat": 6.8}, {"branch": 2, "at": "q = (1/11, 0, 0)", "equivalent_wavevectors": 6, "frequency_cm-1": 23, "speed_km_per_s": 2.3, "lifetime_ps": 33, "percent_of_heat": 5.0}, {"branch": 8, "at": "q = (1/11, 0, 1/3)", "equivalent_wavevectors": 12, "frequency_cm-1": 44, "speed_km_per_s": 3.3, "lifetime_ps": 7.7, "percent_of_heat": 4.2}, {"branch": 8, "at": "q = (1/11, 0, 0)", "equivalent_wavevectors": 6, "frequency_cm-1": 43, "speed_km_per_s": 4.1, "lifetime_ps": 8.5, "percent_of_heat": 4.0}, {"branch": 1, "at": "q = (1/11, 0, 0)", "equivalent_wavevectors": 6, "frequency_cm-1": 16, "speed_km_per_s": 1.9, "lifetime_ps": 30, "percent_of_heat": 3.2}, {"branch": 1, "at": "q = (1/11, 0, 1/3)", "equivalent_wavevectors": 12, "frequency_cm-1": 19, "speed_km_per_s": 2.1, "lifetime_ps": 14, "percent_of_heat": 2.9}, {"branch": 5, "at": "q = (0, 0, 1/3)", "equivalent_wavevectors": 2, "frequency_cm-1": 18, "speed_km_per_s": 4.7, "lifetime_ps": 39, "percent_of_heat": 2.5}, {"branch": 2, "at": "q = (0, 0, 1/3)", "equivalent_wavevectors": 2, "frequency_cm-1": 7, "speed_km_per_s": 1.9, "lifetime_ps": 240, "percent_of_heat": 2.5}], "heat_capacity_weighted_anharmonic_linewidth_percent_of_frequency": 7.9, "cubic_forces_at_classical_thermal_displacements_percent_of_harmonic": 28, "four_phonon_percent_of_heat_carrying_phonons_scattering": 16, "tunnelling_percent_of_conductivity": 12}, "ground_state": {"method": "r²SCAN+rVV10", "program": "dft", "energy_above_hull_meV_per_atom": 85, "magnetic_order": "none"}, "notes_on_the_results": {"notes": ["The lowest value by direction isn't settled, since much of it is tunnelling between modes, which this method overestimates across weakly bound layers or chains. So only the highest counts as a value.", "The conductivity would be 19% higher without four-phonon scattering, and 1% lower in the relaxation-time approximation.", "Our own correction for the longest sound waves, which phono3py's mesh samples poorly, gives 8% of the conductivity.", "The grains' walls are taken to scatter every phonon. The conductivity in grains includes 0.19 W/(m K) of tunnelling, which was calculated again with the walls' scattering added to the modes' widths.", "Tunnelling isn't calculated again for the mean values without four-phonon scattering and with one isotope of each element, but is held at 0.19 W/(m K).", "By the fitted force constants, the lowest optical mode at Γ is 19 cm⁻¹, moving the atoms mostly perpendicular to c, with 46% of its kinetic energy on In (32% on In1 and 15% on In2), 31% on S and 23% on Zn (19% on Zn2); and the lowest mode of the waves that double the cell, at A, is 11 cm⁻¹, moving the atoms mostly perpendicular to c, with 45% of its kinetic energy on In (23% on In1 and 22% on In2), 31% on S and 25% on Zn (13% on Zn2 and 12% on Zn1). Under 40 cm⁻¹ the fit can be off by tens of cm⁻¹, and can hide a weak instability. A mode can be low because its atoms are heavy, so these shares needn't show which atom is held most loosely.", "At 600 K its phonons are strongly damped. Heat then also shifts their frequencies, which is left out, and can change the value by a third or more.", "The fitted force constants give no imaginary phonon.", "Its harmonic spectrum, by frozen waves, leaves it unsettled whether any mode is imaginary.", "The remaining notes are on the crystal's structure and ground state.", "In r²SCAN+rVV10, a gap as narrow as this crystal's is often half the real one, or less."]}, "run_times": {"this_property": ["Drawing of randomly displaced supercells: 2 s on 4 vCPUs (AMD EPYC).", "r²SCAN+rVV10 single point, 82 runs: from 15 s (54 atoms, 16 k-points) to 1.8 min (90 atoms, 36 k-points) on 16 vCPUs, summing to 50 min.", "r²SCAN DFPT permittivity and Born charges with their ground state (18 atoms, 200 k-points, further k-points of its own for the field's response): 6 s on one H100 GPU.", "phono3py and FourPhonon, phonon Boltzmann transport with three-phonon scattering and randomly sampled four-phonon processes, after a fit of force constants to given forces (18 atoms, 363 three-phonon q-points): 5.1 min on 16 vCPUs (AMD EPYC).", "Together these used 15 vCPU-hours and 6 s of an H100."]}}